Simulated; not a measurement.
{"formula": "CuAuF6", "space_group": "R-3", "property": "dielectric response", "method": {"name": "r²SCAN finite displacements for the vibrations and the Born charges, by forces and Berry phases, and HSE06 perturbation theory for the electronic permittivity, at 0 K, in its magnetic order", "program": "dft", "known_error": "In our tests of this method on magnetic insulators in which HSE06 gave a value, most of them with a U, the electronic permittivity was typically 5% from the measured one (12 crystals, whose mean errors reached 10%), and the static one typically 7% (15, many measured at room temperature, whose mean errors reached 21%), but no tested crystal had a moment on a 4d or 5d metal."}, "notes": ["Perturbation theory here doesn't take r²SCAN with spin, so the electronic permittivity is HSE06's, on the same structure.", "The indices and the reflectance, at normal incidence, hold well below the gap and above the vibrations, and the polarisability is by Clausius and Mossotti's relation. A single permittivity is a mean over directions, and the single index and the reflectance follow from the mean electronic permittivity. The principal indices are listed lowest first, and the birefringence is their spread.", "Tensors have x along a and y in the plane of a and b, and a Born tensor is that of the atom at its site's listed position, with a row for each direction of the field.", "The listed frequencies are harmonic, at Γ and transverse, with each degenerate set given once. Stability away from Γ wasn't calculated.", "The values leave out spin–orbit coupling.", "The remaining notes are on the crystal's structure and ground state.", "r²SCAN can choose the wrong magnetic order, or give one to a crystal that really has none."], "caution": "Some of these results are doubtful; see the notes after them.", "values": {"static_permittivity": 14.9, "electronic_permittivity": 7.62, "ionic_permittivity": 7.3, "refractive_index": 2.76, "principal_refractive_indices": [2.703, 2.703, 2.872], "birefringence": 0.17, "reflectance_below_the_gap": 0.219, "electronic_polarisability_Å3_per_formula_unit": 17.1, "static_permittivity_tensor": [[14.4, 0, 0], [0, 14.4, 0], [0, 0, 15.9]], "electronic_permittivity_tensor": [[7.3, 0, 0], [0, 7.3, 0], [0, 0, 8.25]], "born_charges_e": [{"site": "Cu", "mean": 3.83, "tensor": [[3.7, 3.38, 0], [-3.38, 3.7, 0], [0, 0, 4.07]]}, {"site": "Au", "mean": 3.66, "tensor": [[3.6, 1.74, 0], [-1.74, 3.6, 0], [0, 0, 3.76]]}, {"site": "F", "mean": -1.25, "tensor": [[-1.02, -1.81, 1.18], [-0.1, -1.42, 0.46], [0.49, 1.64, -1.3]]}], "infrared_active_frequencies_cm-1": [175, 178, 198, 227, 321, 324, 514, 517], "permittivity_that_each_adds": [1.36, 1.46, 0.51, 0.0, 1.6, 0.47, 0.72, 1.18], "other_optical_frequencies_cm-1": [120, 208, 229, 261, 340, 425], "highest_polar_longitudinal_frequency_cm-1": 589}, "structure": {"cell": {"a": 5.113, "c": 13.816}, "sites": [["Cu", "3a", 0, 0, 0], ["Au", "3b", 0, 0, 0.5], ["F", "18f", 0.0136, 0.3806, 0.7467]], "relaxed_in": "r²SCAN", "starting_structure": "a calculated one from the Open Quantum Materials Database"}, "ground_state": {"method": "r²SCAN", "program": "dft", "energy_above_hull_meV_per_atom": 41, "magnetic_order": "ferrimagnetic"}, "notes_on_the_results": {"notes": ["Those differ slightly, which adds to the error of any difference between the runs, and can by itself fail a check.", "Of the 7.30 that the ions add to the mean permittivity, 1.60 comes from the vibration at 321 cm⁻¹ (kinetic energy 47% Cu, 40% F and 13% Au), 1.46 from that at 178 cm⁻¹ (69% F, 20% Au and 12% Cu) and 1.36 from that at 175 cm⁻¹ (66% F, 20% Au and 14% Cu). The polar vibrations' mean frequency, weighted by what each adds and taken over inverse squares, is 236 cm⁻¹.", "The lowest optical vibration's kinetic energy is 100% F, and the highest one's 89% F.", "Where the gap without exact exchange is narrow or closed, as it is here, HSE06's electronic permittivity can be far off.", "Whether it has a gap depends on its magnetic state, since it is a metal in at least one other that was tried.", "The structure's symmetry forbids piezoelectricity.", "For comparison, the crystal was relaxed again and calculated wholly in PBEsol, with a U of 2.5 eV on Au and 7 eV on Cu. Its volume there is 0.5% smaller, and its space group is P-1. Its gap on the k-mesh is then 0.82 eV. That gives a mean electronic permittivity of 4.24 and a static one of 6.62, with the lowest vibration at 113 cm⁻¹. That relaxation, and any run in PBEsol with phonons or Berry phases, count in this record's times, but not in its values.", "The remaining notes are on the crystal's structure and ground state.", "Without a U, the gap in r²SCAN of a compound with moments on an open d shell can be several times too narrow."]}, "run_times": {"this_property": ["r²SCAN finite-difference Γ-point phonons with their ground state (8 atoms, 432 k-points, spin-polarised): 87 s on 16 vCPUs (AMD EPYC).", "r²SCAN single point with Berry-phase polarisation (8 atoms, 8×8×8 k-mesh, spin-polarised): 17 s on 4 vCPUs (AMD EPYC).", "r²SCAN single point with Berry-phase polarisation, 8 runs (8 atoms, 8×8×8 k-mesh, spin-polarised): 20 to 32 s each on 16 vCPUs (AMD EPYC), summing to 3.4 min.", "HSE06 single point (8 atoms, 98 k-points, spin-polarised): 25 s on 16 vCPUs (AMD EPYC).", "HSE06 DFPT permittivity and Born charges with their ground state (8 atoms, 98 k-points, further k-points of its own for the field's response, spin-polarised): 8.8 min on 32 vCPUs (AMD EPYC).", "PBEsol+U single point, 2 runs (8 atoms, 98 k-points, spin-polarised): 10 to 20 s each on 4 vCPUs (AMD EPYC).", "PBEsol+U search for the lowest filling of the orbitals, 3 runs (8 atoms, 3×3×3 k-mesh, spin-polarised, light settings): 5 to 31 s each on 4 vCPUs (AMD EPYC), summing to 42 s.", "PBEsol+U single point, 8 runs (8 atoms, spin-polarised): from 7 s (48 k-points, light settings) to 22 s (98 k-points) on 4 vCPUs (AMD EPYC), summing to 99 s.", "PBEsol+U single point, 2 runs (8 atoms, spin-polarised): 14 s (384 k-points) and 19 s (432 k-points) on 16 vCPUs (AMD EPYC).", "PBEsol+U relaxation, 2 runs (8 atoms, spin-polarised): 28 s (180 k-points, 15 steps) and 43 s (432 k-points, 14 steps) on 16 vCPUs (AMD EPYC).", "PBEsol+U single point with band energies, 3 runs (8 atoms, 432 k-points, spin-polarised): from 12 s (bands at 53 k-points) to 20 s (bands at 658 k-points) on 16 vCPUs (AMD EPYC), summing to 44 s.", "PBEsol+U DFPT Γ-point phonons, permittivity and Born charges with their ground state (8 atoms, 240 k-points, further k-points of its own for the field's response, spin-polarised): 80 s on 16 vCPUs (AMD EPYC).", "Together these used 7.3 vCPU-hours."]}}